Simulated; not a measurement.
{"material": "amorphous Zr₀.₉Ti₀.₁O₁.₂₂N₀.₅₂ on GaN", "family": "amorphous insulators on GaN and silicon carbide", "design": {"channel": "GaN", "host": "Zr", "guest": "Ti", "share": 0.1, "nitrogen": 0.3}, "what": "one cell of amorphous Zr₀.₉Ti₀.₁O₁.₂₂N₀.₅₂", "formula": "Ti4Zr34N20O46", "method": "Quenched from the melt with the learned potential PET-MAD, which also gave the vibrations, and relaxed with its cell in r²SCAN (our DFT code). The gap with vibrations is from one snapshot, so its difference from the gap at rest is noisy. A gap is at Γ. It passes over one filled level for every 20 anions, and up to as many empty ones that are spread over fewer than ten atoms. The optical permittivity is from r²SCAN in VASP.", "check_against_measurements": {"summary": "Barriers for holes were compared with 18 photoemission values from three groups, mostly of simple oxides on GaN. A change of insulator within one group's values was 0.63 eV off, against 1.03 eV for predicting no change, but among the metal oxides alone it was hardly better than predicting no change. Barriers for electrons failed the same check (1.6 eV off, no better than no change), and oxynitrides, the interface's own dipole and the other properties are unchecked.", "properties": {"barrier for holes": {"bar": "missed, with an error in a change of 0.63 eV, where 0.5 was allowed and predicting no change gives 1.03", "least_change_taken_as_resolved": "0.65 eV"}}, "failed": {"barrier for electrons": "an error in a change of 1.63 eV, against a bar of 0.50 and 1.60 for predicting no change"}}, "known_limit": "Against 12 measured cases on GaN and SiC, ten of this method's conduction edges were within about 0.8 eV, as often high as low. MgO's was about 3 eV too low, and that of an oxide of Al and Ti 1.5 eV too high. So a change in the barrier for electrons between insulators was no better than predicting none.", "caveats": ["By our own rule, a cell is partly crystallised if its cations' strongest Bragg peak is over half a perfect crystal's. Glassy ones have 0.15 to 0.4 of it, and some lie between.", "The hybrid's gaps of these glasses can miss those of real films by about 2 eV either way. Silica's is 9.9 eV against a measured 8.9 (Afanas'ev and Stesmans, 2000), and MgO's barriers on GaN are 2.3 eV for holes and 0.1 for electrons, against a measured 1.2 and 2.8 (Supardan and colleagues, 2019)."], "quench_ps": 14.1, "partly_crystallised": false, "density_g_cm3": 5.334, "optical_permittivity_zz": 5.818, "gap_ev": {"r2scan": 2.922, "hse06": 3.767, "dielectric_dependent_pbe0": 3.894, "dielectric_dependent_pbe0_with_vibrations": 3.839}, "cations": {"Ti": {"anions_around": 5.25, "median_bond_angstrom": 1.928}, "Zr": {"anions_around": 6.265, "median_bond_angstrom": 2.161}}, "largest_force_left_ev_angstrom": 0.037, "structure_from_learned_potential": {"lattice_angstrom": [[11.016, 0.0, 0.0], [0.0, 11.016, 0.0], [0.0, 0.0, 11.016]], "sites_fractional": [["N", 0.7929, 0.9306, 0.8325], ["O", 0.0269, 0.4748, 0.9282], ["Zr", 0.0001, 0.7409, 0.5409], ["O", 0.2005, 0.8364, 0.1208], ["Ti", 0.0111, 0.2005, 0.3553], ["Zr", 0.3895, 0.3864, 0.0535], ["O", 0.8545, 0.2549, 0.4197], ["N", 0.7496, 0.5423, 0.1469], ["Zr", 0.3465, 0.0859, 0.8522], ["O", 0.9899, 0.0059, 0.0056], ["O", 0.3438, 0.1798, 0.5007], ["O", 0.3445, 0.2987, 0.8883], ["Zr", 0.5701, 0.8982, 0.3385], ["O", 0.4941, 0.5043, 0.9061], ["O", 0.0859, 0.8309, 0.3629], ["Zr", 0.363, 0.2256, 0.3187], ["Zr", 0.3719, 0.6495, 0.8937], ["N", 0.8639, 0.8539, 0.5044], ["Zr", 0.5351, 0.742, 0.6222], ["O", 0.3725, 0.6808, 0.7019], ["Zr", 0.548, 0.3238, 0.8054], ["O", 0.002, 0.5561, 0.1671], ["Ti", 0.7854, 0.2551, 0.6699], ["Zr", 0.3841, 0.6009, 0.2805], ["O", 0.0514, 0.8808, 0.6604], ["Zr", 0.7939, 0.6427, 0.3049], ["O", 0.3248, 0.4089, 0.2467], ["O", 0.5691, 0.7135, 0.8172], ["Zr", 0.7858, 0.5287, 0.7098], ["O", 0.0277, 0.2216, 0.9163], ["N", 0.6198, 0.9055, 0.6514], ["Zr", 0.1302, 0.4235, 0.2281], ["O", 0.6829, 0.7812, 0.0118], ["Zr", 0.2879, 0.5509, 0.586], ["O", 0.4262, 0.4214, 0.6595], ["N", 0.9762, 0.3183, 0.1514], ["Zr", 0.6448, 0.5993, 0.992], ["Zr", 0.6832, 0.1713, 0.3877], ["O", 0.9326, 0.6015, 0.4302], ["N", 0.1862, 0.9958, 0.8043], ["O", 0.5453, 0.978, 0.1781], ["Zr", 0.5696, 0.4551, 0.5124], ["Zr", 0.2669, 0.8819, 0.3977], ["N", 0.6984, 0.2369, 0.2106], ["Zr", 0.8439, 0.8643, 0.0311], ["O", 0.9438, 0.648, 0.7008], ["N", 0.8903, 0.801, 0.2133], ["Zr", 0.7963, 0.9617, 0.6433], ["N", 0.431, 0.5843, 0.4591], ["O", 0.1939, 0.7121, 0.5508], ["N", 0.9805, 0.0865, 0.2394], ["N", 0.9976, 0.7541, 0.9858], ["Zr", 0.0783, 0.1695, 0.0986], ["Zr", 0.0975, 0.0659, 0.6457], ["O", 0.9201, 0.1134, 0.7045], ["O", 0.4195, 0.7892, 0.9982], ["N", 0.6614, 0.3796, 0.6641], ["O", 0.2007, 0.6109, 0.2767], ["O", 0.1881, 0.2281, 0.7161], ["Zr", 0.0673, 0.7278, 0.1885], ["N", 0.5325, 0.3193, 0.3877], ["O", 0.4327, 0.2098, 0.1533], ["N", 0.7747, 0.5205, 0.8949], ["Zr", 0.1585, 0.3502, 0.8704], ["Zr", 0.2532, 0.846, 0.6938], ["N", 0.895, 0.3969, 0.6277], ["O", 0.6631, 0.6168, 0.5999], ["O", 0.7362, 0.9965, 0.3385], ["O", 0.0252, 0.0793, 0.4725], ["O", 0.4004, 0.7908, 0.2632], ["Zr", 0.6376, 0.4057, 0.2394], ["N", 0.7276, 0.2209, 0.8303], ["Zr", 0.9175, 0.9414, 0.3421], ["Ti", 0.3234, 0.2838, 0.6238], ["O", 0.5059, 0.5223, 0.1533], ["Zr", 0.5954, 0.8919, 0.8543], ["N", 0.2573, 0.9765, 0.555], ["Zr", 0.8929, 0.4505, 0.0577], ["O", 0.1986, 0.3261, 0.0579], ["O", 0.2875, 0.5445, 0.0165], ["O", 0.2498, 0.0469, 0.029], ["Zr", 0.6083, 0.1441, 0.08], ["O", 0.6491, 0.7364, 0.3452], ["O", 0.4462, 0.8487, 0.4859], ["Zr", 0.3765, 0.9308, 0.1166], ["O", 0.1742, 0.2293, 0.2764], ["O", 0.4911, 0.0282, 0.961], ["O", 0.1936, 0.5129, 0.7665], ["N", 0.7294, 0.4757, 0.3922], ["Zr", 0.8618, 0.107, 0.8877], ["O", 0.2015, 0.7464, 0.8544], ["N", 0.4541, 0.1778, 0.716], ["Ti", 0.8919, 0.4222, 0.46], ["O", 0.7574, 0.0417, 0.039], ["O", 0.3149, 0.0161, 0.2883], ["Zr", 0.1308, 0.8999, 0.957], ["O", 0.5301, 0.0651, 0.4194], ["O", 0.7205, 0.1274, 0.5749], ["N", 0.4135, 0.9267, 0.7552], ["Zr", 0.4531, 0.0303, 0.5911], ["O", 0.5642, 0.3091, 0.9981], ["O", 0.0405, 0.3864, 0.3841], ["Zr", 0.0518, 0.6334, 0.8474], ["O", 0.2358, 0.3919, 0.527]]}, "structure_after_r2scan": {"lattice_angstrom": [[11.056, 0.02, -0.042], [0.02, 10.896, 0.034], [-0.042, 0.034, 11.137]], "sites_fractional": [["N", 0.7976, 0.9325, 0.8304], ["O", 0.0285, 0.4765, 0.9307], ["Zr", 0.0008, 0.7414, 0.5407], ["O", 0.1985, 0.8355, 0.1212], ["Ti", 0.0103, 0.2016, 0.3554], ["Zr", 0.3901, 0.3776, 0.0563], ["O", 0.8555, 0.2564, 0.4204], ["N", 0.7461, 0.5413, 0.1435], ["Zr", 0.3503, 0.0834, 0.8542], ["O", 0.9914, 0.0069, 0.0059], ["O", 0.3482, 0.1844, 0.503], ["O", 0.3463, 0.2938, 0.891], ["Zr", 0.5675, 0.8962, 0.3411], ["O", 0.4965, 0.502, 0.9068], ["O", 0.0846, 0.8312, 0.3616], ["Zr", 0.3604, 0.2196, 0.3205], ["Zr", 0.3681, 0.6427, 0.8921], ["N", 0.8663, 0.857, 0.5049], ["Zr", 0.5334, 0.7459, 0.6272], ["O", 0.3715, 0.6798, 0.7034], ["Zr", 0.5467, 0.3244, 0.8072], ["O", 0.9994, 0.5562, 0.1665], ["Ti", 0.7825, 0.2614, 0.6677], ["Zr", 0.3836, 0.5968, 0.2815], ["O", 0.0548, 0.8831, 0.6604], ["Zr", 0.7929, 0.643, 0.2991], ["O", 0.3218, 0.4052, 0.2491], ["O", 0.5722, 0.7146, 0.8173], ["Zr", 0.7821, 0.5349, 0.71], ["O", 0.029, 0.2239, 0.9177], ["N", 0.6228, 0.9084, 0.6519], ["Zr", 0.129, 0.4213, 0.2275], ["O", 0.6839, 0.7871, 0.0077], ["Zr", 0.2874, 0.5521, 0.5861], ["O", 0.4232, 0.4238, 0.6604], ["N", 0.9763, 0.3174, 0.1495], ["Zr", 0.6436, 0.603, 0.9878], ["Zr", 0.6837, 0.1711, 0.3891], ["O", 0.9318, 0.6045, 0.4274], ["N", 0.1902, 0.9966, 0.8052], ["O", 0.5429, 0.9746, 0.1804], ["Zr", 0.57, 0.4574, 0.5094], ["Zr", 0.2658, 0.8821, 0.4014], ["N", 0.699, 0.2338, 0.2129], ["Zr", 0.8465, 0.8663, 0.03], ["O", 0.9412, 0.6516, 0.6989], ["N", 0.8897, 0.8022, 0.2113], ["Zr", 0.7984, 0.9637, 0.6431], ["N", 0.4278, 0.5821, 0.459], ["O", 0.1952, 0.7165, 0.5484], ["N", 0.9782, 0.0857, 0.2406], ["N", 0.9986, 0.7547, 0.9862], ["Zr", 0.077, 0.167, 0.1003], ["Zr", 0.0979, 0.0691, 0.6474], ["O", 0.9222, 0.1165, 0.704], ["O", 0.4144, 0.774, 0.0059], ["N", 0.6574, 0.385, 0.6666], ["O", 0.2013, 0.6094, 0.2713], ["O", 0.1893, 0.2302, 0.7191], ["Zr", 0.0674, 0.7278, 0.1893], ["N", 0.5364, 0.3201, 0.3862], ["O", 0.4349, 0.2097, 0.1578], ["N", 0.777, 0.5269, 0.8943], ["Zr", 0.1623, 0.3537, 0.8765], ["Zr", 0.2547, 0.8473, 0.6944], ["N", 0.8902, 0.4031, 0.625], ["O", 0.6615, 0.6218, 0.5968], ["O", 0.7335, 0.9941, 0.3391], ["O", 0.0286, 0.0845, 0.4742], ["O", 0.3979, 0.7901, 0.268], ["Zr", 0.6366, 0.4032, 0.2382], ["N", 0.7322, 0.227, 0.8271], ["Zr", 0.9151, 0.9405, 0.3409], ["Ti", 0.3219, 0.2855, 0.6263], ["O", 0.5002, 0.5172, 0.1523], ["Zr", 0.6023, 0.8948, 0.8535], ["N", 0.2607, 0.9784, 0.5561], ["Zr", 0.8921, 0.452, 0.0562], ["O", 0.2004, 0.3179, 0.062], ["O", 0.2797, 0.5273, 0.0006], ["O", 0.2553, 0.0414, 0.0277], ["Zr", 0.6085, 0.1384, 0.085], ["O", 0.6462, 0.7329, 0.3367], ["O", 0.4476, 0.8487, 0.488], ["Zr", 0.3766, 0.9223, 0.1178], ["O", 0.1721, 0.2255, 0.2777], ["O", 0.4939, 0.0203, 0.9623], ["O", 0.1895, 0.5145, 0.7652], ["N", 0.7288, 0.4769, 0.3904], ["Zr", 0.8658, 0.1125, 0.8849], ["O", 0.2, 0.7463, 0.8545], ["N", 0.4552, 0.1786, 0.7178], ["Ti", 0.8916, 0.426, 0.4583], ["O", 0.7586, 0.0461, 0.0324], ["O", 0.3162, 0.0162, 0.2899], ["Zr", 0.1323, 0.8996, 0.9566], ["O", 0.5294, 0.0666, 0.42], ["O", 0.7205, 0.1303, 0.5743], ["N", 0.418, 0.9243, 0.7541], ["Zr", 0.4563, 0.0337, 0.5923], ["O", 0.5639, 0.2997, 0.9972], ["O", 0.0405, 0.3877, 0.3822], ["Zr", 0.049, 0.6341, 0.8455], ["O", 0.231, 0.393, 0.5316]]}, "run_times": ["r²SCAN and HSE06 on the channel's crystal in our DFT code (4 atoms): 11 s on 16 vCPUs (Intel Xeon).", "melt, quench and vibrations of the glass with PET-MAD, 6 runs (104 atoms): 777 to 2,066 s each on 4 vCPUs (AMD EPYC, Intel Xeon).", "r²SCAN relaxation of the glass in our DFT code, 6 runs (104 atoms): 247 to 752 s each on 16 vCPUs (AMD EPYC, Intel Xeon).", "levels of the glass in our DFT code, once with HSE06 and twice with dielectric-dependent PBE0, 6 runs (104 atoms): 214 to 901 s each on 16 vCPUs (AMD EPYC, Intel Xeon).", "melt and quench of the insulator on the channel with PET-MAD, 10 runs (285 atoms): 660 to 2,384 s each on 16 vCPUs (AMD EPYC, Intel Xeon).", "r²SCAN relaxation of the stack in our DFT code, 10 runs (375 atoms): 342 to 733 s each on 16 vCPUs (AMD EPYC, Intel Xeon)."]}